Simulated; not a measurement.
{"formula": "K3ErSi3O8(OH)2", "space_group": "Pnma", "property": "point defect", "of": {"defect": "Mg on Er's site"}, "method": {"name": "HSE06 supercell at one k-point, with the atoms held where r²SCAN left them after a search in PBEsol, and corrected for its size", "program": "VASP 6.6.1, with our DFT code for the band gap and the permittivities, and pydefect 0.10.1 for the correction", "known_error": "Only two deep acceptors' levels were checked, which were 0.06 and 0.13 eV deeper than measured; it binds localised holes less deeply than our study in r²SCAN, by up to 2 eV in the widest gaps."}, "notes": ["Charges from +1 to −1 were calculated, in a supercell of 152 atoms whose images lie 11.7 Å apart. There, at one mean-value k-point, away from Γ, VASP relaxed eight defect structures with PBEsol, and then, with r²SCAN, the best at each charge that the defect held. A relaxation stops, often at its first step in the second functional, once it is predicted to gain under 4 meV more in the first or 8 meV in the second, and that gain is counted. One that runs out of steps may have up to 50 meV left. The size correction (after Kumagai and Oba) uses a static permittivity of 6.5 to 12.2 by axis.", "Only the nearest neighbours are listed, so longer bonds may be left out.", "The remaining notes are on the crystal's structure and ground state.", "Er is calculated as trivalent, with its 4f electrons held in the core, so their moment and levels are left out. Its PAW file is pslibrary's, regenerated with an added f projector that was set by agreement with VASP.", "The gap in r²SCAN is usually too narrow, but the 4f levels that are left out, above all Pr's and Tb's, can really lie inside a wide gap, and make the real one narrower still."], "caution": "Some of these results are doubtful; see the notes after them.", "values": {"host_band_gap_eV": 6.53, "stable_charges": [0, -1], "further_charges_may_be_stable": true, "transition_levels": [{"charges": "0/-1", "above_valence_band_eV": 1.27, "below_conduction_band_eV": 5.26}]}, "structure": {"cell": {"a": 13.141, "b": 13.466, "c": 5.846}, "sites": [["K", "4c", 0.1273, 0.25, 0.0815], ["K", "8d", 0.1379, 0.0151, 0.4135], ["Er", "4c", 0.4596, 0.25, 0.9135], ["H", "8d", 0.0713, 0.0619, 0.8859], ["Si", "4c", 0.2474, 0.25, 0.5853], ["Si", "8d", 0.0986, 0.6035, 0.9126], ["O", "4c", 0.1261, 0.25, 0.5756], ["O", "4c", 0.2962, 0.25, 0.8351], ["O", "8d", 0.0313, 0.6307, 0.1354], ["O", "8d", 0.0429, 0.6305, 0.6765], ["O", "8d", 0.1305, 0.0166, 0.9133], ["O", "8d", 0.2128, 0.6532, 0.9336]], "relaxed_in": "r²SCAN", "starting_structure": "a calculated one from the Materials Project"}, "ground_state": {"method": "r²SCAN", "program": "our DFT code", "energy_above_hull_meV_per_atom": 0, "magnetic_order_without_4f_moments": "none"}, "notes_on_the_results": {"notes": ["VASP then ran HSE06 on two of the defect's structures and on the perfect cell, with the atoms held. Those are the states that were stable in r²SCAN or might become so, and the hybrid hasn't tested any other charge. The valence-band top is the perfect cell's highest level, moved by r²SCAN's step from its k-point to the true top, and the gap of 6.5 eV is HSE06's by our DFT code. The 4f electrons of Er are held in the core, so any band edge, level or trapping that they would bring is left out.", "As the Fermi level rises through the gap, the defect's charge goes from 0 to −1. (0/−1) lies 1.27 eV above the valence-band top and 5.26 eV below the conduction-band bottom. No positive state was found to be stable in the gap (but no starting structure put a second hole into the first one's distortion).", "Counting from the valence-band top, the study from r²SCAN's energies, in the same gap, has (0/−1) at 2.19 eV. That study's energy at a charge of 0 isn't plain r²SCAN's, whose self-interaction tends to spread a carrier. The trapped hole's energy is taken from its orbital, as calculated in the same structure without that carrier.", "At a charge of −1, it has 6 O at 2.08 to 2.31 Å, where Er had 6 O at 2.19 to 2.29 Å. At a charge of 0, with one unpaired electron and 91% of the atoms' spin on two O, it has 6 O at 2.01 to 2.27 Å, where Er had 6 O at 2.19 to 2.29 Å.", "With self-interaction taken out, the study in r²SCAN traps a hole 2.19 eV from the valence-band top, at a charge of 0. Methods can differ by half an eV or more on such a carrier, even on one structure.", "HSE06 often makes so wide a gap too narrow, by a few tenths of an eV or, in the widest, by over 2 eV, so levels may lie further from one edge or both than is given, and one just inside the true gap may be missed."]}, "run_times": {"this_property": ["Our DFT code, r²SCAN single point (76 atoms, 8 k-points): 34 s on 4 vCPUs (AMD EPYC).", "Our DFT code, HSE06 single point (76 atoms, 6 k-points): 3.7 min on 32 vCPUs (AMD EPYC).", "Our DFT code, r²SCAN single point with band energies (76 atoms, 45 k-points, bands at 4 k-points): 25 s on 16 vCPUs (AMD EPYC).", "Our DFT code, r²SCAN DFPT Γ-point phonons, permittivity and Born charges with their ground state (76 atoms, 8 k-points): 67 min on 16 vCPUs (AMD EPYC).", "pydefect, finite-size charge corrections, 18 runs: 2 to 5 s each on 4 vCPUs, summing to 62 s.", "Its runs, timed or not, include those on the perfect crystal, and the semilocal search for the defect's structures."]}}